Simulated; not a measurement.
{"formula": "Ca4Sb3", "space_group": "I-43d", "property": "relaxed structure and formation energy", "method": {"name": "r²SCAN+rVV10", "program": "dft", "known_error": "On compounds with a large volume per atom in our tests, it missed measured formation enthalpies by 0.06 eV per atom and volumes by 1.7% on average. Its competing phases and elements may have used any of our builds. Put on one zero, their energies agreed within 0.13 meV per atom in nine of ten, but about one magnetic run in fifty ended in another state."}, "notes": ["A learned potential took the relaxation's first steps, and DFT finished it. No distortion of lower symmetry was looked for, except any that an order of spins or orbitals brings, so the crystal may be unstable against one.", "The values with spin–orbit coupling rest on a further run, with no atom moved. All the others leave it out.", "The hull is built from a list of measured and predicted phases of these elements, in the same method. Most of those were relaxed by a learned potential and then loosely by DFT, which in a few left the potential's cell as it was.", "The states at the Fermi level are averaged over about 0.1 eV.", "The formation energy is relative to fcc Ca and rhombohedral Sb."], "values": {"formation_energy_eV_per_atom": -1.184, "energy_above_hull_meV_per_atom": 25, "cohesive_energy_eV_per_atom": 3.65, "band_gap_eV": 0.0, "states_at_fermi_level_per_eV_per_atom": 0.74, "unenhanced_sommerfeld_coefficient_mJ_per_K2_per_mol_of_atoms": 1.74, "density_g_per_cm3": 4.17, "volume_Å3_per_atom": 29.91, "magnetic_order": "none", "formation_energy_with_spin_orbit_eV_per_atom": -1.192, "band_gap_with_spin_orbit_eV": 0.0, "states_at_fermi_level_with_spin_orbit_per_eV_per_atom": 0.65, "dimensions_of_bonding": 3, "is_polar": false, "nearest_neighbours_Å": {"Ca–Sb": 3.17}, "neighbours": {"Ca": "6 Sb (3 at 3.17 and 3 at 3.36 Å) and 3 Ca at 3.60 Å", "Sb": "8 Ca (4 at 3.17 and 4 at 3.36 Å)"}, "lowest_mixture_of_other_formulas": [{"formula": "Ca5Sb4", "space_group": "Cmce", "share_of_atoms": 0.571, "formation_energy_eV_per_atom": -1.19, "structure_is_by_analogy": true}, {"formula": "Ca16Sb11", "space_group": "P-42_1m", "share_of_atoms": 0.429, "formation_energy_eV_per_atom": -1.224, "structure_is_from": "Alexandria"}], "energy_above_that_mixture_meV_per_atom": 20}, "structure": {"cell": {"a": 9.426}, "sites": [["Ca", "16c", 0.0744, 0.0744, 0.0744], ["Sb", "12a", 0.375, 0, 0.25]], "relaxed_in": "r²SCAN+rVV10", "before_relaxation": {"source": "a calculated one, made by putting other elements into a structure from the Materials Project or the Crystallography Open Database and relaxing it with the learned potential PET-OMat", "space_group": "I-43d", "cell": {"a": 9.507}, "sites": [["Ca", "16c", 0.0737, 0.0737, 0.0737], ["Sb", "12a", 0.375, 0, 0.25]]}}, "notes_on_the_results": {"notes": ["The crystal lies 25 meV per atom above another structure of this formula, one built by analogy with a form of Ca₄As₃, in space group Pbam. That structure has a formation energy of −1.210 eV per atom and 30.5 Å³ per atom, and is listed with 56 atoms in its primitive cell. On its own mesh of k-points, that structure's gap is 0.4 eV in r²SCAN+rVV10 (a full calculation, which looks between those k-points, may find it up to 1 eV narrower, or closed).", "The relaxed crystal is itself among the listed phases, one built by analogy with a form of Yb₄Sb₃.", "No lower state came from starting with parallel or opposed spins."]}, "run_times": {"relaxation_and_ground_state": ["The learned potential PET-MAD, first guess at the structure, which DFT may not use (14 atoms): 19 s on 4 vCPUs (Intel Xeon).", "r²SCAN+rVV10 single point, 10 runs: from 15 s (14 atoms, 5×5×5 k-mesh, light settings) to 5.2 min (28 atoms, 54 k-points, spin-polarised, light settings) on 4 vCPUs, summing to 10 min.", "r²SCAN+rVV10 single point (28 atoms, 64 k-points, spin-polarised, light settings): 5 s on one H100 GPU.", "r²SCAN+rVV10 relaxation (14 atoms, 5×5×5 k-mesh, 4 steps): 13 s on 16 vCPUs (AMD EPYC).", "r²SCAN+rVV10 single point with band energies, 2 runs (14 atoms, 5×5×5 k-mesh, bands at 29 k-points): 33 to 39 s each on 4 vCPUs (Intel Xeon 6975P-C).", "r²SCAN+rVV10 single point with density of states (14 atoms, 4×4×4 k-mesh, 8×8×8 k-mesh for the density of states): 29 s on 4 vCPUs (Intel Xeon 6975P-C).", "r²SCAN+rVV10+SOC single point with density of states (14 atoms, 4×4×4 k-mesh, 8×8×8 k-mesh for the density of states): 45 s on 16 vCPUs (Intel Xeon).", "Together these used 65 vCPU-minutes and 5 s of an H100."]}}